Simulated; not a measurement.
{"formula": "CaB3O4(OH)3·H2O", "space_group": "P2_1", "property": "Bader charges", "method": {"name": "r²SCAN, with Bader's analysis of the density", "program": "our DFT code", "known_error": "In our tests on over 100 crystals, our DFT code's and VASP's mean charges of an element differed by 0.01 e in the median, and by about 0.3 e at most, in perchlorates, where our DFT code's match a calculation with all the electrons."}, "notes": ["Sites are numbered by element in the order of the structure's list, and are given only where an element's atoms differ by 0.05 e or more.", "A Bader charge is not an oxidation state: in a salt it's usually smaller, and in an alloy it also counts how the atoms share the space.", "Our own script averages the atoms' charges, and gives any maximum of the density on a bond between two like atoms of a non-metal or metalloid to those atoms.", "The remaining notes are on the crystal's structure and ground state.", "The gap in r²SCAN is typically 20 to 30% too narrow, by our tests."], "structure": {"cell": {"a": 6.063, "b": 11.203, "c": 8.726, "beta": 110.3}, "sites": [["Ca", "2a", 0.2389, -0.0004, 0.3852], ["Ca", "2a", 0.2359, 0.0806, 0.8842], ["H", "2a", 0.1782, 0.6833, 0.0615], ["H", "2a", 0.1549, 0.3652, 0.6372], ["H", "2a", 0.2016, 0.2645, 0.3279], ["H", "2a", 0.1945, 0.8147, 0.8208], ["H", "2a", 0.2663, 0.7565, 0.3174], ["H", "2a", 0.3637, 0.2061, 0.1687], ["H", "2a", 0.3627, 0.869, 0.6682], ["H", "2a", 0.4691, 0.2844, 0.7806], ["H", "2a", 0.4772, 0.8095, 0.0396], ["H", "2a", 0.472, 0.2634, 0.5512], ["B", "2a", 0.0009, 0.7353, 0.5279], ["B", "2a", -0.0018, 0.3382, 0.029], ["B", "2a", 0.1828, 0.5704, 0.4184], ["B", "2a", 0.185, 0.4962, 0.9149], ["B", "2a", 0.3365, 0.6162, 0.712], ["B", "2a", 0.3361, 0.4565, 0.2113], ["O", "2a", 0.0134, 0.1369, 0.5907], ["O", "2a", 0.0127, 0.9323, 0.0937], ["O", "2a", 0.0277, 0.7193, 0.0464], ["O", "2a", 0.01, 0.3527, 0.5473], ["O", "2a", 0.2059, 0.2133, 0.4209], ["O", "2a", 0.1826, 0.5311, 0.2708], ["O", "2a", 0.183, 0.5397, 0.7687], ["O", "2a", 0.1988, 0.8657, 0.9138], ["O", "2a", 0.227, 0.3409, 0.162], ["O", "2a", 0.224, 0.7317, 0.6636], ["O", "2a", 0.3573, 0.5186, 0.0623], ["O", "2a", 0.3616, 0.5562, 0.5635], ["O", "2a", 0.4052, 0.806, 0.3594], ["O", "2a", 0.4008, 0.2729, 0.8666], ["O", "2a", 0.4286, 0.9492, 0.6683], ["O", "2a", 0.4285, 0.1255, 0.1677]], "relaxed_in": "r²SCAN", "starting_structure": "a measured one from the Crystallography Open Database"}, "values": {"mean_charges_e": {"Ca": 1.68, "H": 0.62, "B": 2.43, "O": -1.51}, "charges_of_unlike_sites_e": {"H1": 0.59, "H2": 0.6, "H3": 0.62, "H4": 0.62, "H5": 0.61, "H6": 0.63, "H7": 0.63, "H8": 0.62, "H9": 0.63, "H10": 0.65, "O1": -1.63, "O2": -1.63, "O3": -1.41, "O4": -1.41, "O5": -1.44, "O6": -1.64, "O7": -1.64, "O8": -1.45, "O9": -1.6, "O10": -1.6, "O11": -1.63, "O12": -1.62, "O13": -1.25, "O14": -1.28, "O15": -1.46, "O16": -1.47}, "mean_basin_volumes_Å3": {"Ca": 12.0, "H": 1.7, "B": 1.3, "O": 14.3}}, "ground_state": {"method": "r²SCAN", "program": "our DFT code", "energy_above_hull_meV_per_atom": 1, "magnetic_order": "none"}, "run_times": {"this_property": ["Our DFT code, r²SCAN single point with Bader charges (68 atoms, 90 k-points): 69 s on 16 vCPUs (Intel Xeon)."]}}